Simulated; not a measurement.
{"molecule": "IrMe(CO)4", "what": "The cross section and rate for the ionisation of tetracarbonyl(methyl)iridium by electrons, with its polarisability, in the gas", "formula": "C5H3IrO4", "ligands": {"Me": "methyl", "CO": "carbonyl"}, "about": "Each species is calculated as one molecule in vacuum, in its lowest form found. Molecules are chosen to fill series, and some have never been made.", "series": ["The ions of MMe(CO)4, in the gas", "The ions of Ir(CO)4X, in the gas", "The ions of IrMe(CO)ₙ, in the gas"], "method": {"structure": "The lowest form found of the neutral, a singlet, from starts that the learned potential OrbMol-v2 proposed. It was relaxed in ωB97X-D3(BJ), in PySCF.", "cross_section": "The binary-encounter-Bethe (BEB) model of Kim and Rudd (Phys. Rev. A 50, 3954), a formula with no fitted constant, on the binding and kinetic energies of Hartree–Fock orbitals from PySCF 2.15.1. Those are in def2-TZVP. The level with the largest share (99%) of the orbital that ωB97X-D3(BJ)'s ion lacks is moved to ωB97M-V's vertical ionisation energy, as is any that lies above that, and the others keep Hartree–Fock's energies, which are often too deep. The rates depend strongly on those levels, so they're rougher than the peak. It's the total over all the ions that a collision gives, but leaves out excitation followed by autoionisation. Orbitals of like energies are listed together. Atoms beyond Ne have that basis uncontracted, and SBKJC core potentials, after Huo and Kim (Chem. Phys. Lett. 319, 576). Ionisation from those cores is left out.", "on_G₀W₀'s_levels": "The same sum, on ωB97X-D3(BJ)'s orbitals in that basis, with their binding energies from PySCF's G₀W₀ (density-fitted, by analytic continuation), and with no level moved. Each estimates a band of the photoelectron spectrum, without spin–orbit coupling, though beyond about 20 eV a real band often breaks up into satellites. Levels that DFT puts deeper than 40 eV only keep DFT's energies, and are marked so. A level's make-up is Löwdin's, in the free atoms' orbitals.", "dipole_and_polarisability": "ωB97M-V without its VV10 term, in PySCF, with all electrons in x2c-TZVPPall and diffuse functions. The polarisability is the electronic part alone, from the dipole in small static fields."}, "checks_against_measurements": ["On 1 measured peak cross section of a transition metal's compound, BEB on Hartree–Fock's levels is off by 0.30 Å² (2.0%), but that is too few to judge. BEB on G₀W₀'s levels is off by 9.7%.", "The rates, and the cross sections away from the peak, aren't checked.", "On 23 measured first photoelectron bands of transition metals' compounds (mostly closed shells), G₀W₀ is off by a mean of 0.25 eV (2.6%) and at most 0.7 eV, which passes the limit of 5% that was set beforehand. Their deeper levels aren't checked.", "On 16 measured polarisabilities (of hydrides, halides, three metallocenes and OsO4), ωB97M-V is off by a mean of 0.31 Å³ (3.6%), which passes the limit of 6% that was set beforehand, as do its trends. It had no case like this one, so this counts as unchecked."], "vertical_ionisation_energy_eV": {"ωB97M-V": 8.8, "PBE0-D3(BJ)": 8.9, "r²SCAN-D4": 8.91, "B2GP-PLYP-D3(BJ)": 9.02}, "Hartree–Fock_orbitals_[binding_eV,kinetic_eV,electrons]": [[9.8, 48.7, 4, "moved to the ionisation energy"], [11.3, 36.1, 2], [12.3, 54.1, 4], [15.0, 31.4, 4], [17.7, 52.6, 12], [18.6, 51.0, 8], [19.0, 52.1, 2], [19.9, 52.9, 2], [22.3, 67.6, 6], [23.1, 58.0, 2], [25.1, 33.1, 2], [41.4, 77.6, 8], [68.0, 60.0, 6], [115.5, 45.8, 2], [309.4, 436.2, 10], [562.4, 794.4, 8]], "BEB_cross_section_Å²": {"10 eV": 0.325, "12 eV": 0.941, "15 eV": 2.26, "20 eV": 5.04, "30 eV": 10.8, "50 eV": 16.2, "70 eV": 17.9, "100 eV": 18.2, "200 eV": 15.4, "500 eV": 9.48, "1000 eV": 5.87}, "its_peak": {"eV": 88, "Å²": 18.3}, "BEB_rate_coefficient_for_Maxwellian_electrons_m³_per_s": {"kT = 2 eV": {"value": 4.9e-16, "with_the_methods'_highest_and_lowest_ionisation_energies": [4.4e-16, 4.9e-16]}, "kT = 3 eV": {"value": 3.4e-15, "with_the_methods'_highest_and_lowest_ionisation_energies": [3.2e-15, 3.4e-15]}, "kT = 5 eV": {"value": 2.1e-14, "with_the_methods'_highest_and_lowest_ionisation_energies": [2e-14, 2.1e-14]}, "kT = 10 eV": {"value": 1.1e-13, "with_the_methods'_highest_and_lowest_ionisation_energies": [1.1e-13, 1.1e-13]}}, "on_G₀W₀'s_levels": {"G₀W₀_levels_[binding_eV,kinetic_eV,electrons,make-up]": [[8.9, 50.8, 4, "44% Ir 5d"], [10.6, 38.7, 2, "62% C 2p"], [10.6, 54.8, 4, "70% Ir 5d"], [13.9, 32.6, 4, "48% C 2p, 30% H 1s"], [15.9, 54.6, 8, "64% O 2p, 29% C 2p"], [16.2, 52.8, 8, "48% O 2p, 29% C 2p"], [16.6, 50.0, 4, "56% O 2p, 34% C 2p"], [16.6, 56.9, 2, "33% O 2p, 26% Ir 5d"], [17.2, 58.1, 2, "50% O 2p"], [19.2, 66.2, 6, "41% O 2p, 25% C 2s"], [19.8, 52.6, 2, "33% C 2s, 22% O 2p"], [22.0, 33.8, 2, "50% C 2s, 35% H 1s"], [35.1, 78.8, 8, "57% O 2s"], [61.0, 60.5, 6, "98% Ir 5p", "DFT's"], [104.2, 46.8, 2, "94% Ir 5s", "DFT's"], [282.9, 435.4, 10, "99% C 1s", "DFT's"], [525.6, 793.7, 8, "100% O 1s", "DFT's"]], "BEB_cross_section_Å²": {"10 eV": 0.289, "12 eV": 1.2, "15 eV": 2.83, "20 eV": 6.71, "30 eV": 13.4, "50 eV": 19.3, "70 eV": 21.1, "100 eV": 21.1, "200 eV": 17.6, "500 eV": 10.8, "1000 eV": 6.63}, "its_peak": {"eV": 84, "Å²": 21.3}, "BEB_rate_coefficient_for_Maxwellian_electrons_m³_per_s": {"kT = 2 eV": 5.8e-16, "kT = 3 eV": 4.2e-15, "kT = 5 eV": 2.6e-14, "kT = 10 eV": 1.4e-13}, "agreement": "Its first level, at 8.88 eV, is 1% below ωB97M-V's vertical ionisation energy without its spin–orbit shift. Its peak is 17% above that on Hartree–Fock's levels, and its rate at kT = 3 eV is 24% above theirs."}, "in_ωB97M-V": {"dipole_moment_D": 0.53, "mean_polarisability_Å³": 16.6}, "atoms_in_ωB97X-D3(BJ)_Å": "Ir 0.000 0.000 0.000; C 0.659 -0.204 -2.053; H 1.652 0.244 -2.194; H 0.720 -1.263 -2.341; H -0.039 0.295 -2.739; C -1.590 -0.934 -0.623; O -2.495 -1.483 -1.047; C 1.602 -1.026 0.413; O 2.554 -1.628 0.595; C 0.165 1.910 -0.341; O 0.281 3.014 -0.601; C -0.594 0.182 1.852; O -0.939 0.288 2.931", "run_times": ["ωB97X-D3(BJ) relaxations of a neutral species, with its vibrations, and its single points in four functionals and with spin–orbit coupling, and its ions at that structure, its Hartree–Fock orbitals and its dipole in small fields, in PySCF (13 atoms): 1,204 s on 8 vCPUs (AMD EPYC).", "ωB97X-D3(BJ) single points of a neutral and its cation, with the neutral's Hartree–Fock orbitals and G0W0 levels, in PySCF (13 atoms): 162 s on 8 vCPUs (Intel Xeon)."]}